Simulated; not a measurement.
{"formula": "RbKPaCl6", "space_group": "P-31c", "property": "relaxed structure and formation energy", "method": {"name": "r²SCAN+rVV10", "program": "dft", "known_error": "On compounds of Pa to Cm in our tests, with or without rVV10, it missed over 50 measured formation enthalpies by 0.07 to 0.08 eV per atom and 147 volumes by 2.2% on average. Its competing phases and elements may have used any of our builds. Put on one zero, their energies agreed within 0.13 meV per atom in nine of ten, but about one magnetic run in fifty ended in another state."}, "notes": ["A learned potential took the relaxation's first steps, and DFT finished it. No distortion of lower symmetry was looked for, except any that an order of spins or orbitals brings, so the crystal may be unstable against one.", "The values with spin–orbit coupling rest on a further run, with no atom moved and the spins started along c. All the others leave it out. With Pa to Cm we haven't tested the coupling's effect on the formation energy against measurement, and it can differ much between functionals and between programs.", "The hull is built from a list of measured and predicted phases of these elements, in the same method. Most of those were relaxed by a learned potential and then loosely by DFT, which in a few left the potential's cell as it was.", "In our tests the cohesive energies of Th to Cm missed by up to 1 eV per atom.", "The formation energy is relative to bcc Rb, bcc K, tetragonal Pa and Cl₂ molecules.", "Our list of phases has no other structure of this formula, so none was compared.", "Few compounds of Pa have been made, so a missing competing phase is likelier than usual.", "A partly filled 5f shell has several states in r²SCAN, and a calculation can end in one that is up to 0.1 eV per atom above the lowest, with another gap and another ranking of the magnetic orders.", "The moments on protactinium are the spins alone, without the orbital moment, which opposes the spin and is usually as large or larger. The real moments on protactinium, and their order, may be quite different, or they may vanish.", "Protactinium has no stable isotope, so this crystal is radioactive.", "With spin–orbit coupling a gap in r²SCAN+rVV10 is usually too narrow, so it needn't be nearer the real one than the gap without.", "r²SCAN+rVV10 can choose the wrong magnetic order, or give one to a crystal that really has none."], "caution": "Some of these results are doubtful; see the notes after them.", "structure": {"cell": {"a": 7.716, "c": 12.314}, "sites": [["Rb", "2b", 0, 0, 0], ["K", "2c", "1/3", "2/3", 0.25], ["Pa", "2d", "2/3", "1/3", 0.25], ["Cl", "12i", 0.0447, 0.3882, 0.6282]], "relaxed_in": "r²SCAN+rVV10", "before_relaxation": {"source": "a calculated one from the Alexandria database", "space_group": "P-31c", "cell": {"a": 7.794, "c": 13.391}, "sites": [["Rb", "2b", 0, 0, 0], ["K", "2c", "1/3", "2/3", 0.25], ["Pa", "2d", "2/3", "1/3", 0.25], ["Cl", "12i", 0.0498, 0.3885, 0.6369]]}}, "values": {"formation_energy_eV_per_atom": -2.322, "energy_above_hull_meV_per_atom": 32, "cohesive_energy_eV_per_atom": 4.15, "band_gap_eV": 1.37, "gap_is_direct": true, "least_direct_gap_eV": 1.37, "density_g_per_cm3": 2.97, "volume_Å3_per_atom": 35.27, "magnetic_order": "ferromagnetic", "kind_of_order_is_decided_in_this_method": false, "net_moment_μB_per_formula_unit": 1.0, "formation_energy_with_spin_orbit_eV_per_atom": -2.321, "band_gap_with_spin_orbit_eV": 1.09, "dimensions_of_bonding": 3, "is_polar": false, "nearest_neighbours_Å": {"Pa–Cl": 2.65, "K–Cl": 3.11, "Rb–Cl": 3.25}, "neighbours": {"Rb": "6 Cl at 3.25 Å [RbCl₆ octahedron, angles 82 to 98°]", "K": "6 Cl at 3.11 Å [KCl₆ octahedron, angles 72 to 99°]", "Pa": "6 Cl at 2.65 Å [PaCl₆ octahedron]", "Cl": "1 Pa at 2.65 Å, 1 K at 3.11 Å and 1 Rb at 3.25 Å"}, "lowest_mixture_of_other_formulas": [{"formula": "K2PaCl6", "space_group": "P2_1/c", "share_of_atoms": 0.5, "formation_energy_eV_per_atom": -2.341, "structure_is_from": "Alexandria"}, {"formula": "Rb2PaCl6", "space_group": "P6_3mc", "share_of_atoms": 0.5, "formation_energy_eV_per_atom": -2.368, "structure_is_by_analogy": true}], "energy_above_that_mixture_meV_per_atom": 32}, "notes_on_the_results": {"notes": ["The magnetic order is undecided, since the lowest states are too close to rank with confidence. The spins lie 7.6 Å or more apart and hardly couple, so they would be paramagnetic at all but the lowest temperatures.", "The band gap is direct, at Γ. Both edges of the gap belong to the majority spin. r²SCAN puts the filled 5f levels of protactinium too high and the empty ones too low, so the real gap may be much wider than r²SCAN's, as it was by 1.5 to 2 eV in our tests of three dioxides."]}, "run_times": {"relaxation_and_ground_state": ["The learned potential PET-MAD, first guess at the structure, which DFT may not use (18 atoms): 13 s on 4 vCPUs (AMD EPYC).", "r²SCAN+rVV10 single point, 4 runs (18 atoms, 18 k-points): from 15 s (light settings) to 43 s (spin-polarised) on 4 vCPUs (Intel Xeon), summing to 1.9 min.", "r²SCAN+rVV10 single point, 10 runs (spin-polarised, light settings): from 6 s (18 atoms, 32 k-points) to 47 s (36 atoms, 24 k-points) on 16 vCPUs, summing to 5.3 min.", "r²SCAN+rVV10 relaxation, 6 runs (18 atoms, spin-polarised): from 11 s (18 k-points, 2 steps) to 30 s (18 k-points, 6 steps) on 16 vCPUs, summing to 2.3 min.", "r²SCAN+rVV10 single point with band energies, 3 runs (18 atoms, spin-polarised): from 15 s (75 k-points, bands at 3 k-points) to 41 s (75 k-points, bands at 33 k-points) on 16 vCPUs (Intel Xeon), summing to 81 s.", "r²SCAN+rVV10+SOC single point with band energies, 2 runs (18 atoms, 12 k-points): 22 s (with a search for the band edges over many further k-points) and 40 s (bands at 11 k-points) on 16 vCPUs.", "Together these used 2.8 vCPU-hours."]}}